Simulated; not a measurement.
{"formula": "Pd2PtAgB", "space_group": "P4/mmm", "property": "Bader charges", "method": {"name": "r²SCAN, with Bader's analysis of the density", "program": "our DFT code", "known_error": "In our tests on over 100 crystals, our DFT code's and VASP's mean charges of an element differed by 0.01 e in the median, and by about 0.3 e at most, in perchlorates, where our DFT code's match a calculation with all the electrons."}, "notes": ["A Bader charge is not an oxidation state: in a salt it's usually smaller, and in an alloy it also counts how the atoms share the space.", "Our own script averages the atoms' charges, and gives any maximum of the density on a bond between two like atoms of a non-metal or metalloid to those atoms.", "Electrons between the atoms, as in an electride, count as an atom's unless the density has a maximum there.", "The values leave out spin–orbit coupling."], "values": {"mean_charges_e": {"Pd": -0.02, "Pt": -0.37, "Ag": 0.22, "B": 0.19}, "mean_basin_volumes_Å3": {"Pd": 15.8, "Pt": 18.4, "Ag": 16.4, "B": 6.0}}, "structure": {"cell": {"a": 4.192, "c": 4.119}, "sites": [["Pd", "2e", 0, 0.5, 0.5], ["Pt", "1a", 0, 0, 0], ["Ag", "1c", 0.5, 0.5, 0], ["B", "1b", 0, 0, 0.5]], "relaxed_in": "r²SCAN", "starting_structure": "a calculated one from the Alexandria database"}, "ground_state": {"method": "r²SCAN", "program": "our DFT code", "energy_above_hull_meV_per_atom": 50, "magnetic_order": "none"}, "run_times": {"this_property": ["Our DFT code, r²SCAN single point with Bader charges (5 atoms, 1,152 k-points): 17 s on 4 vCPUs (AMD EPYC)."]}}